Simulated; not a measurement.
{"formula": "Y4Rh2IrCu", "space_group": "P4/mmm", "property": "electric field gradients and quadrupole couplings", "method": {"name": "r²SCAN", "program": "dft", "known_error": "These runs use's own PAW data, which differ from the ground state's."}, "notes": ["The gradients are for atoms at rest. Vzz is the tensor's principal value of largest size. A coupling is the size of eQVzz/h, for the isotope's tabulated quadrupole moment Q (Stone, IAEA, INDC(NDS)-0833, 2021). A site's number counts its element's sites in the structure's order.", "Spin–orbit coupling is left out, which can move the gradients at and beside Ir. In our tests it moved some heavy elements' by next to nothing, and Bi's in Bi₂Se₃ by over half."], "caution": "Some of these results are doubtful; see the notes after them.", "structure": {"cell": {"a": 4.87, "c": 6.798}, "sites": [["Y", "4i", 0, 0.5, 0.2535], ["Rh", "1a", 0, 0, 0], ["Rh", "1d", 0.5, 0.5, 0.5], ["Ir", "1b", 0, 0, 0.5], ["Cu", "1c", 0.5, 0.5, 0]], "relaxed_in": "r²SCAN", "starting_structure": "a calculated one from the Open Quantum Materials Database"}, "values": {"sites": {"Y": {"Vzz_1e21_V_per_m2": -3.24, "asymmetry": 0.5}, "Rh1": {"Vzz_1e21_V_per_m2": -1.54, "asymmetry": 0.0}, "Rh2": {"Vzz_1e21_V_per_m2": 1.7, "asymmetry": 0.0}, "Ir": {"Vzz_1e21_V_per_m2": -3.16, "asymmetry": 0.0, "Vzz_axis": "along c", "isotope": "191Ir", "quadrupole_coupling_size_MHz": 62.3, "highest_NQR_line_MHz": 31.1}, "Cu": {"Vzz_1e21_V_per_m2": -0.2, "asymmetry": 0.0, "isotope": "63Cu", "quadrupole_coupling_size_MHz": 1.09, "highest_NQR_line_MHz": 0.545}}}, "ground_state": {"method": "r²SCAN", "program": "dft", "energy_above_hull_meV_per_atom": 41, "magnetic_order": "none"}, "notes_on_the_results": {"notes": ["At Ir, a coarser mesh of k-points changes the gradient by 19%.", "By Löwdin's projections in the DFT code, Ir's d orbitals hold 8.13 electrons, and dxy + dx²−y² − (dxz + dyz)/2 − dz² is +0.01, with z along the axis of Vzz. These counts move charge from anions to cations, so they compare only between sites with like neighbours, and to about 0.03 electron. A positive imbalance makes Vzz more positive, but uneven p orbitals, which aren't counted, often outweigh it.", "The gradient at Ir is less sure than the known error says.", "At Y, Rh1, Rh2 and Cu, a coarser mesh of k-points may change the gradient by up to a quarter, or by 0.04 × 10²¹ V/m² where it is small."]}, "run_times": {"this_property": ["r²SCAN single point with electric field gradients (8 atoms, 2,400 k-points): 1.8 min on 4 vCPUs (Intel Xeon).", "r²SCAN single point with electric field gradients on a coarser k-mesh as a check (8 atoms, 1,210 k-points): 94 s on 4 vCPUs (Intel Xeon).", "r²SCAN single point (8 atoms, 490 k-points): 35 s on 4 vCPUs (Intel Xeon).", "Together these used 16 vCPU-minutes."]}}